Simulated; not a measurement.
{"formula": "Hf3Rh2PdGaAl2", "space_group": "Amm2", "property": "plasma frequency and Fermi velocity", "method": {"name": "r²SCAN", "program": "The DFT code and BoltzTraP2 26.3.1", "known_error": "In our tests on 28 metals, its plasma frequencies missed the measured ones by 13% in the median and were mostly too high, most of all in the magnets Fe and FeSn, at 1.7 and 2.6 times the measured."}, "notes": ["BoltzTraP2 interpolated the bands from 240 irreducible k-points. The sums over the Fermi surface are at 300 K, without spin–orbit coupling. The plasma frequency is Drude's, unscreened. All electrons are taken to have one mean free path λ, which isn't calculated. Correlations that make electrons heavier are left out."], "values": {"plasma_frequency_eV": 3.22, "rms_fermi_velocity_1e5_m_per_s": 3.83, "resistivity_times_mean_free_path_1e-16_ohm_m2": 21.1, "lowest_plasma_frequency_eV": 1.72, "highest_plasma_frequency_eV": 5.01, "resistivity_times_mean_free_path_along_best_axis_1e-16_ohm_m2": 10.2, "resistivity_times_mean_free_path_along_worst_axis_1e-16_ohm_m2": 50.5}, "structure": {"cell": {"a": 3.304, "b": 12.536, "c": 7.319}, "sites": [["Hf", "2a", 0, 0, 0], ["Hf", "4d", 0, 0.1993, 0.3956], ["Rh", "4e", 0.5, 0.1687, 0.0929], ["Pd", "2a", 0, 0, 0.5952], ["Ga", "2b", 0.5, 0, 0.324], ["Al", "4e", 0.5, 0.1321, 0.7313]], "relaxed_in": "r²SCAN", "starting_structure": "a calculated one from the Open Quantum Materials Database"}, "ground_state": {"method": "r²SCAN", "program": "dft", "energy_above_hull_meV_per_atom": 7, "magnetic_order": "none"}, "notes_on_the_results": {"notes": ["The plasma frequency is 5.01 eV along a, 1.76 along b and 1.72 along c, with a root mean square of 3.22. On their own k-mesh, these sums have 0.45 states per eV and atom at the Fermi level.", "The resistivity times λ is 10.2 × 10⁻¹⁶ Ω m² along a, 41.5 along b and 50.5 along c, with a harmonic mean of 21.1."]}, "run_times": {"this_property": ["r²SCAN single point with band energies (9 atoms, 288 k-points, bands at 92 k-points): 37 s on 4 vCPUs (AMD EPYC).", "r²SCAN single point with band energies, 2 runs (9 atoms, 288 k-points): 17 s (bands at 240 k-points) and 25 s (bands at 320 k-points) on 16 vCPUs (AMD EPYC).", "BoltzTraP2, band interpolation and Boltzmann transport, 2 runs (9 atoms, 5 bands): 3 s (92 irreducible k-points) and 4 s (240 irreducible k-points) on 4 vCPUs (AMD EPYC).", "Together these used 14 vCPU-minutes."]}}